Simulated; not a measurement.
{"formula": "Li2C2O4", "space_group": "P2_1/c", "property": "Seebeck coefficient against doping and temperature", "of": {"carriers": "holes"}, "method": {"name": "Boltzmann equation at a constant relaxation time, on r²SCAN's bands with spin–orbit coupling", "program": "The DFT code and BoltzTraP2 26.3.1", "known_error": "In our only tests with gaps over 1 eV in r²SCAN, on three oxides and TiCoSb, whose gaps reach 2.2 eV, it fell short of all 14 measured coefficients, typically by a third. Our checks add no k-points between the lines that a note describes, so a value can occasionally be off by several times what they show, above all where many bands cross near an edge, as in a supercell."}, "notes": ["Each mass is that of one parabolic band with as many holes and the same conductivity or Seebeck coefficient.", "While one sign of carrier conducts, the coefficient depends on how the relaxation time changes with energy, and not on its length. The second set of values has scattering in proportion to the density of states, which in doped crystals missed measurements by more, nearly always falling short, and sometimes had the wrong sign.", "Doping only moves the Fermi level in the static crystal's bands, which is crude at 10²¹ per cm³. Phonon drag and polarons are left out, and whether the crystal can be so doped or so heated isn't calculated.", "The remaining notes are on the crystal's structure and ground state.", "The gap in r²SCAN is typically 20 to 30% too narrow, by our tests."], "caution": "Some of these results are doubtful; see the notes after them.", "values": {"net_doping_per_cm3": [1e+18, 1e+19, 1e+20, 1e+21], "seebeck_coefficient_microvolt_per_K": {"300 K": [807, 609, 411, 212], "600 K": [851, 652, 454, 254], "900 K": [873, 674, 476, 276]}, "seebeck_coefficient_with_scattering_by_density_of_states_microvolt_per_K": {"300 K": [792, 594, 395, 198], "600 K": [844, 646, 448, 249], "900 K": [870, 671, 473, 274]}, "seebeck_coefficient_by_axis_microvolt_per_K": {"best conducting": {"300 K": [802, 604, 406, 207], "600 K": [846, 647, 448, 249], "900 K": [868, 669, 470, 271]}, "second": {"300 K": [816, 617, 419, 220], "600 K": [852, 653, 455, 254], "900 K": [873, 675, 476, 276]}, "third": {"300 K": [null, null, null, 299], "600 K": [917, 719, 520, 319], "900 K": [921, 723, 524, 323]}}, "conductivity_over_relaxation_time_1e18_per_ohm_m_s": {"300 K": [0.007, 0.07, 0.7, 6.8], "600 K": [0.0052, 0.052, 0.52, 5.0], "900 K": [0.004, 0.04, 0.4, 3.9]}, "conductivity_over_relaxation_time_by_axis_1e18_per_ohm_m_s": {"best conducting": {"300 K": [0.017, 0.17, 1.7, 16], "600 K": [0.012, 0.12, 1.2, 12], "900 K": [0.0091, 0.091, 0.91, 8.7]}, "second": {"300 K": [0.0033, 0.033, 0.33, 3.3], "600 K": [0.0026, 0.026, 0.26, 2.5], "900 K": [0.002, 0.02, 0.2, 1.9]}, "third": {"300 K": [null, null, null, 0.73], "600 K": [0.00094, 0.0094, 0.095, 0.97], "900 K": [0.00095, 0.0095, 0.095, 0.95]}}, "fermi_level_below_the_valence_band_top_eV": {"300 K": [-0.19, -0.13, -0.07, -0.01], "600 K": [-0.43, -0.31, -0.19, -0.06], "900 K": [-0.68, -0.5, -0.32, -0.14]}, "conductivity_mass_in_electron_masses": {"300 K": [4.0, 4.0, 4.0, 4.2], "600 K": [5.4, 5.4, 5.4, 5.6], "900 K": [7.0, 7.0, 7.1, 7.3]}, "seebeck_mass_in_electron_masses": {"300 K": [11, 11, 11, 11], "600 K": [8.0, 8.0, 7.9, 7.6], "900 K": [6.3, 6.3, 6.3, 6.0]}, "highest_power_factor_over_relaxation_time_1e10_W_per_m_K2_s": {"300 K": 31, "600 K": 33, "900 K": 29}, "doping_at_that_power_factor_per_cm3": {"300 K": 1e+21, "600 K": 1e+21, "900 K": 1e+21}, "seebeck_coefficient_at_that_power_factor_microvolt_per_K": {"300 K": 212, "600 K": 254, "900 K": 276}, "gap_of_these_bands_eV": 4.01}, "structure": {"cell": {"a": 3.327, "b": 5.145, "c": 9.304, "beta": 104.84}, "sites": [["Li", "4e", 0.1396, 0.0226, 0.2097], ["C", "4e", 0.4037, 0.1343, 0.5096], ["O", "4e", 0.1514, 0.2252, 0.3976], ["O", "4e", 0.5126, 0.2354, 0.6368]], "relaxed_in": "r²SCAN", "starting_structure": "a calculated one from the Materials Project"}, "ground_state": {"method": "r²SCAN", "program": "dft", "energy_above_hull_meV_per_atom": 59, "magnetic_order": "none"}, "notes_on_the_results": {"notes": ["The bands have a gap of 4.01 eV, against a gap of 4.01 eV without spin–orbit coupling.", "Within 0.3 eV of their top, the valence bands have maxima at the zone-boundary point k = (0, 0.5, 0.5) (one valley, shared by 2 bands), at Γ (one valley, 0.03 eV lower), at the zone-boundary point k = (0.5, 0, 0) (one valley, 0.05 eV lower), at the zone-boundary point k = (0, 0, 0.5) (one valley, 0.18 eV lower) and further off at other points. Here k is in the reciprocal axes of the conventional cell. Valleys with a barrier of under 15 meV between them count as one. Where two bands cross, the interpolation can make the crossing look like a valley.", "The sums count the calculated bands' states within 1.2 eV of the band edges, with BoltzTraP2's limit on the Fermi function's argument (fd._FD_XMAX) set to 60. For the second set, our script finds the mean squared velocity at each energy in bins of 0.005 meV, on up to eight randomly shifted k-meshes.", "BoltzTraP2 interpolated the bands from 1,618 k-points that symmetry leaves distinct, and misses further points near the edges by about 1 meV. The crystal's lattice planes lie up to 9.0 Å apart, so each k-point near a band edge was put on a line of 16 across the zone, at right angles to those planes. As a check, the sums were repeated with lines of half as many, and with a Fourier series that is smoother from one line to the next, each time with other random shifts. That changes the given tables of Seebeck coefficients and conductivities by 5% or less, with a coefficient's size taken as at least 86 μV/K and at most 500. Any that it changes by over 5%, or doesn't give, is null, as is an axis's coefficient wherever its conductivity is. So is any mass or power factor that rests on one, or itself changes by over 10%, or whose best doping isn't settled.", "The values without an axis are for grains of all orientations side by side. In so low a symmetry the axes are the conductivity's principal ones, which are found anew at each doping and temperature. It can conduct under 5% as well along the third as it does at best, so the coefficient there is of little use.", "The highest power factor is sought among the dopings of 10¹⁷ to 10²¹ per cm³ that give the coefficient the carriers' own sign, and leave the Fermi level within 0.5 eV of the gap. At 300, 600 and 900 K it is still rising at one of those limits."]}, "run_times": {"this_property": ["r²SCAN+SOC single point with band energies, 3 runs (16 atoms, 60 k-points): from 10 s (bands at 78 k-points) to 27 s (bands at 148 k-points) on 16 vCPUs, summing to 58 s.", "r²SCAN+SOC single point with band energies, 5 runs (16 atoms, 60 k-points): from 19 s (bands at 243 k-points) to 81 s (bands at 244 k-points) on 16 vCPUs (Intel Xeon), summing to 3.8 min.", "BoltzTraP2, band interpolation and Boltzmann transport, 3 runs (16 atoms, 10 bands): from 33 s (818 irreducible k-points) to 54 s (1,618 irreducible k-points) on 4 vCPUs (AMD EPYC), summing to 2.2 min.", "BoltzTraP2, band interpolation and search for valleys (16 atoms, 10 bands, 406 irreducible k-points): 4 s on 4 vCPUs (AMD EPYC).", "Together these used 85 vCPU-minutes."]}}